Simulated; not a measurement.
{"formula": "CaTa2O6", "space_group": "C2/m", "property": "relaxed structure and formation energy", "method": {"name": "r²SCAN", "program": "dft", "known_error": "On oxides and halides in our tests, it missed measured formation enthalpies by 0.07 eV per atom and volumes by 1% on average. Its competing phases and elements may have used any of our builds. Put on one zero, their energies agreed within 0.13 meV per atom in nine of ten, but about one magnetic run in fifty ended in another state."}, "notes": ["A learned potential took the relaxation's first steps, and DFT finished it. No distortion of lower symmetry was looked for, except any that an order of spins or orbitals brings, so the crystal may be unstable against one.", "The values with spin–orbit coupling rest on a further run, with no atom moved. All the others leave it out.", "The hull is built from a list of measured and predicted phases of these elements, in the same method. Most of those were relaxed by a learned potential and then loosely by DFT, which in a few left the potential's cell as it was.", "In our tests the cohesive energies of 22 transition metals missed by 0.4 eV per atom on average, and a compound carries its elements' errors in proportion.", "A label such as O1 counts that element's sites, in the structure's order.", "The formation energy is relative to fcc Ca, bcc Ta and O₂ molecules.", "In a wide-gap oxide of Ti, V, Nb, Ta, Mo or W, the gap in r²SCAN is typically 0 to 15% below the measured edge of absorption, by our tests."], "values": {"formation_energy_eV_per_atom": -3.244, "energy_above_hull_meV_per_atom": 46, "cohesive_energy_eV_per_atom": 7.14, "band_gap_eV": 4.75, "gap_is_direct": true, "least_direct_gap_eV": 4.75, "density_g_per_cm3": 6.68, "volume_Å3_per_atom": 13.75, "magnetic_order": "none", "formation_energy_with_spin_orbit_eV_per_atom": -3.241, "band_gap_with_spin_orbit_eV": 4.74, "least_direct_gap_with_spin_orbit_eV": 4.74, "dimensions_of_bonding": 3, "is_polar": false, "nearest_neighbours_Å": {"Ta–O": 1.82, "Ca–O": 2.35}, "neighbours": {"Ca": "6 O (2 at 2.35 and 4 at 2.41 Å) [CaO₆ octahedron, angles 75 to 105°; 2 more O at 3.25 Å]", "Ta": "6 O at 1.82 to 2.24 Å [TaO₆ octahedron, uneven bonds, angles 74 to 104°]", "O1": "2 Ta at 1.86 and 2.24 Å and 1 Ca at 2.35 Å", "O2": "3 Ta (2 at 1.99 and 1 at 2.21 Å)", "O3": "1 Ta at 1.82 Å and 2 Ca at 2.41 Å"}, "shortest_distances_of_other_pairs_Å": {"Ta–Ta": 3.21, "Ca–Ta": 3.69, "Ca–Ca": 3.82}, "lowest_mixture_of_other_formulas": [{"formula": "CaTa4O11", "space_group": "P6_322", "share_of_atoms": 0.593, "formation_energy_eV_per_atom": -3.216, "structure_is_from": "the Materials Project"}, {"formula": "Ca2Ta2O7", "space_group": "P2_1", "share_of_atoms": 0.407, "formation_energy_eV_per_atom": -3.328, "structure_is_by_analogy": true}], "energy_above_that_mixture_meV_per_atom": 17}, "measured": ["Measured on CaTa2O6 (phase not stated): band gap 4.0 eV.", "Measured on CaTa2O6 (Pnma): volume 12.41 Å³/atom (diffraction)."], "structure": {"cell": {"a": 9.976, "b": 3.817, "c": 7.241, "beta": 116.1}, "sites": [["Ca", "2a", 0, 0, 0], ["Ta", "4i", 0.1785, 0, 0.626], ["O", "4i", 0.0158, 0, 0.6862], ["O", "4i", 0.2995, 0, 0.4336], ["O", "4i", 0.3369, 0, 0.8786]], "relaxed_in": "r²SCAN", "before_relaxation": {"source": "a calculated one from the Alexandria database", "space_group": "C2/m", "cell": {"a": 10.102, "b": 3.851, "c": 7.334, "beta": 116.29}, "sites": [["Ca", "2a", 0, 0, 0], ["Ta", "4i", 0.1786, 0, 0.6247], ["O", "4i", 0.0174, 0, 0.6869], ["O", "4i", 0.2996, 0, 0.4341], ["O", "4i", 0.3375, 0, 0.8769]]}}, "notes_on_the_results": {"notes": ["Through its 6 O, Ca shares edges with 2 Ca, and corners with 8 Ta. Through its 6 O, Ta shares edges with 3 Ta, and corners with 4 Ca and 2 Ta (Ta–O–Ta 147°).", "The crystal lies 46 meV per atom above another structure of this formula, a measured one (COD 9012587) in space group Pnma. That structure has a formation energy of −3.290 eV per atom and 12.4 Å³ per atom, and is listed with 36 atoms in its primitive cell. On its own mesh of k-points, that structure's gap is 4.1 eV in r²SCAN.", "No moments survive from a start with parallel spins.", "The band gap is direct, at the zone-boundary point k = (1, 0, 0). Here k is in the reciprocal axes of the conventional cell."]}, "run_times": {"relaxation_and_ground_state": ["The learned potential PET-MAD, first guess at the structure, which DFT may not use (9 atoms): 12 s on 4 vCPUs (AMD EPYC).", "r²SCAN single point, 3 runs (9 atoms): from 7 s (60 k-points) to 13 s (375 k-points) on 4 vCPUs, summing to 32 s.", "r²SCAN relaxation (9 atoms, 72 k-points, 6 steps): 10 s on 4 vCPUs (Intel Xeon).", "r²SCAN single point with band energies, 2 runs (9 atoms, 72 k-points): 8 s (bands at 5 k-points) and 17 s (bands at 144 k-points) on 4 vCPUs (AMD EPYC).", "r²SCAN+SOC single point with band energies (9 atoms, 60 k-points, bands at 11 k-points): 6 s on 16 vCPUs (AMD EPYC).", "Together these used 6.9 vCPU-minutes."]}}